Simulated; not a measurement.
{"formula": "UV2O6", "space_group": "P4_2/mnm", "property": "relaxed structure and formation energy", "method": {"name": "r²SCAN+U (U = 1 eV on uranium and 1 eV on V)", "program": "dft", "known_error": "On oxides and halides of Ce and uranium in our tests, it missed measured formation enthalpies by 0.04 eV per atom on average."}, "notes": ["A learned potential took the relaxation's first steps, and DFT finished it. No distortion of lower symmetry was looked for, except any that an order of spins or orbitals brings, so the crystal may be unstable against one.", "The values with spin–orbit coupling rest on a further run, with no atom moved and the spins started along c. All the others leave it out.", "The hull is built from a list of measured and predicted phases of these elements, in the same method. Most of those were relaxed by a learned potential and then loosely by DFT, which in a few left the potential's cell as it was.", "The energies of the metals with a U, and of O₂, F₂ and Cl₂, each have a shift that is fitted to measured formation enthalpies.", "A label such as O1 counts that element's sites, in the structure's order.", "The formation energy is relative to uranium's fitted energy, V's fitted energy and O₂'s fitted energy.", "The moments on uranium are the spins alone, without the orbital moment, which opposes the spin and is usually as large or larger. The real moments on uranium, and their order, may be quite different, or they may vanish.", "Uranium has no stable isotope, so this crystal is radioactive.", "The formation energy isn't corrected for spin–orbit coupling.", "In our tests on oxides, the gap in r²SCAN with a U missed measured ones by 0.5 eV on average, and was about as often too wide as too narrow.", "r²SCAN+U can choose the wrong magnetic order, or give one to a crystal that really has none."], "caution": "Some of these results are doubtful; see the notes after them.", "values": {"formation_energy_eV_per_atom": -2.848, "energy_above_hull_meV_per_atom": 52, "band_gap_eV": 0.56, "gap_is_direct": false, "least_direct_gap_eV": 0.62, "density_g_per_cm3": 6.92, "volume_Å3_per_atom": 11.61, "magnetic_order": "ferromagnetic", "kind_of_order_is_decided_in_this_method": true, "net_moment_μB_per_formula_unit": 4.0, "band_gap_with_spin_orbit_eV": 0.46, "dimensions_of_bonding": 3, "is_polar": false, "nearest_neighbours_Å": {"V–O": 1.98, "U–O": 2.06}, "neighbours": {"U": "6 O (2 at 2.06 and 4 at 2.12 Å) [UO₆ octahedron, angles 79 to 101°]", "V": "6 O (2 at 1.98, 2 at 2.02 and 2 at 2.03 Å) [VO₆ octahedron, angles 76 to 100°]", "O1": "2 V at 2.03 Å and 1 U at 2.06 Å", "O2": "2 V at 1.98 and 2.02 Å and 1 U at 2.12 Å"}, "shortest_distances_of_other_pairs_Å": {"U–V": 3.14, "V–V": 3.2}, "lowest_mixture_of_other_formulas": [{"formula": "UVO4", "space_group": "Pbcn", "share_of_atoms": 0.667, "formation_energy_eV_per_atom": -3.116, "structure_is_by_analogy": true}, {"formula": "VO2", "space_group": "P2_1/c", "share_of_atoms": 0.333, "formation_energy_eV_per_atom": -2.465, "structure_is_from": "our own calculations"}], "energy_above_that_mixture_meV_per_atom": 52}, "structure": {"cell": {"a": 4.694, "c": 9.488}, "sites": [["U", "2a", 0, 0, 0], ["V", "4e", 0, 0, 0.3314], ["O", "4f", 0.3108, 0.3108, 0], ["O", "8j", 0.2976, 0.2976, 0.3278]], "relaxed_in": "r²SCAN+U (U = 1 eV on uranium and 1 eV on V)", "before_relaxation": {"source": "a calculated one from the Alexandria database", "space_group": "P4_2/mnm", "cell": {"a": 4.77, "c": 9.592}, "sites": [["U", "2a", 0, 0, 0], ["V", "4e", 0, 0, 0.3324], ["O", "4f", 0.3083, 0.3083, 0], ["O", "8j", 0.3001, 0.3001, 0.3306]]}}, "notes_on_the_results": {"notes": ["Through its 6 O, U shares edges with 2 V, and corners with 8 V. Through its 6 O, V shares edges with 1 U and 1 V, and corners with 4 U and 4 V (V–O–V 133°).", "Another structure of this formula, one from the Materials Project in space group P-1, lies 44 meV per atom below the crystal. That structure has a formation energy of −2.892 eV per atom and 11.5 Å³ per atom, and is listed with 9 atoms in its primitive cell. On its own mesh of k-points, that structure's gap is 0.3 eV in r²SCAN+U (a full calculation may find another magnetic order, and a gap that differs by about 1 eV).", "The gap depends on the magnetic order: on the k-points of the final runs in r²SCAN+U, an order with opposed spins at +14.7 meV per V has a gap about 0.3 eV wider than the given order's.", "Occupations of the f and d shells' natural orbitals, out of 1 for each spin, with U = 1 eV on uranium and 1 eV on V: U, majority 0.40, 0.33, 0.31, 0.17, 0.12 × 2, 0.02 and minority 0.27, 0.25, 0.21, 0.12, 0.10, 0.09, 0.01; V, majority 0.94, 0.93, 0.27, 0.25, 0.16 and minority 0.22, 0.21, 0.10, 0.08, 0.06. These 5f orbitals are found without spin–orbit coupling, which would mix them, so the real states are combinations of them.", "The electrons with a U may settle in several states, and this is the lowest that a search found in this cell.", "The band gap is indirect, from a point near k = (0.23, 0.23, 0) to M. Both edges of the gap belong to the majority spin. The least direct gap within one spin lies at a point near k = (0.24, 0.24, 0). Here k is in the reciprocal axes of the conventional cell.", "Spin–orbit coupling changes the gap by at most a third, and on average narrows the direct gaps by under a third of the least one, so the bands are taken not to be inverted by it."]}, "run_times": {"relaxation_and_ground_state": ["The learned potential PET-OMat, first guess at the structure, which DFT may not use (18 atoms): 8 s on 4 vCPUs (Intel Xeon).", "r²SCAN+U single point, 14 runs: from 13 s (18 atoms, 32 k-points, spin-polarised, light settings) to 2.4 min (36 atoms, 32 k-points, spin-polarised, light settings) on 4 vCPUs (Intel Xeon), summing to 14 min.", "r²SCAN+U single point, 8 runs (spin-polarised): from 24 s (18 atoms, 256 k-points) to 60 s (72 atoms, 16 k-points, light settings) on 16 vCPUs (Intel Xeon), summing to 4.3 min.", "r²SCAN+U search for the lowest filling of the orbitals, 2 runs (18 atoms, 18 k-points, spin-polarised, light settings): 9 to 43 s each on 4 vCPUs (Intel Xeon).", "r²SCAN+U relaxation, 3 runs (spin-polarised): from 66 s (18 atoms, 100 k-points, 8 steps) to 6.5 min (36 atoms, 54 k-points, 6 steps) on 16 vCPUs (Intel Xeon), summing to 11 min.", "r²SCAN+U single point with band energies, 2 runs (18 atoms, 192 k-points, spin-polarised): 20 s (bands at 11 k-points) and 34 s (bands at 65 k-points) on 16 vCPUs (Intel Xeon).", "r²SCAN+U single point with band energies (18 atoms, 64 k-points, bands at 17 k-points, spin-polarised): 33 s on 4 vCPUs (Intel Xeon).", "r²SCAN+U+SOC single point with band energies, 2 runs (18 atoms, 64 k-points): 2.0 min (bands at 17 k-points) and 6.8 min (with a search for the band edges over many further k-points) on 16 vCPUs (Intel Xeon).", "Together these used 7.7 vCPU-hours."]}}